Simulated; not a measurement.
{"material": "amorphous SiO₂/largely crystalline HfO₂ with an oxide layer of Ga", "family": "dipole layers between amorphous silica and largely crystalline hafnia", "design": {"dopant": "Ga", "codopant": null, "share": 50}, "added_cations_1e14_per_cm2": {"Ga": 7.26}, "method": "Learned potentials made this structure. NEP89 quenched the two films, and PET-MAD relaxed them, and then, with every mass set to 25 u, melted the middle of the stack at 5000 K, held it at 3200 K for 4.5 ps, cooled it to 1400 K in 9 ps and then to 100 K, and relaxed it. r²SCAN at 500 eV (PAW, Γ point, dipole correction) then relaxed it for up to 12 steps, towards 0.12 eV/Å. Atoms tagged 0 stayed where the potentials put them, and those tagged 2 moved as one body. The undoped stacks' and crystalline oxides' values were calculated beforehand in the DFT code, with the same PAW files. A threshold shift is the vacuum step of a blank, which is the same stack with a layer of HfO₂, less this stack's.", "check_against_measurements": "This method missed its check: for six elements, differences between mean shifts were 0.32 V off, where 0.25 was allowed and predicting no change gives 0.44. That supports a large change's direction, and not its size. The other quantities are unchecked. No measured shift was compared for Ga.", "limits": "There is no silicon channel, gate metal or fixed charge, and the layer was put at the interface by hand. The potentials have no explicit long-range electrostatics. PET-MAD's energies favour large dipoles more than r²SCAN's do, so it probably exaggerates differences between layers. The slab's free faces can set its gap. The melt's height is fixed by an assumed volume for each oxide, which the added thickness mostly repeats.", "note": "This is one small glass. Its step scatters from glass to glass by 0.6 to 1.2 V, depending on the layer, so only the mean of many is a prediction. A state's shares are as the DFT code divides it among the atoms, and another division would give other shares.", "zero_of_the_shifts": "The blank only adds HfO₂ to HfO₂, which should shift nothing, yet its vacuum step lies 0.26 ± 0.05 V from that of the stack with no layer, for an unknown cause. So the zero of these shifts is unsure by about that much, and those from the blank were mostly more negative than the measured ones.", "threshold_shift_of_all_cells_V": {"mean": 0.137, "standard_error": 0.067, "cells": 128, "mean_from_the_stack_with_no_layer": 0.402}, "r2SCAN": {"vacuum_step_hafnia_less_silica_eV": -1.919, "slab_gap_eV": 3.99, "highest_filled_state_shares": {"O": 0.95, "Si": 0.01, "Hf": 0.02, "Ga": 0.02}, "lowest_empty_state_shares": {"O": 0.44, "Si": 0.0, "Hf": 0.49, "Ga": 0.06}, "threshold_shift_V": 0.33, "largest_force_left_eV_per_angstrom": 0.067, "dopants": {"Ga": {"effective_coordination_number": 3.81, "oxygen_bond_angstrom": 1.849, "share_of_its_oxygens_on_Si": 0.29, "share_of_its_oxygens_on_Hf": 0.67}}, "Si_O_Si_bridges": 44, "oxygens_on_one_Si": 8, "O_O_bonds": 0}, "structure_from_the_learned_potentials": {"cell_angstrom": [10.5, 10.5, 29.0], "elements": "O Si O O Si O O O O O O O Si Si O O Si Si O O Si O O O O O O Si Si O Si Si O Si Si Si O Si O O O Si Si O O O O O Si Si O O Si Si O O O O O O Si O O O O Si O O O O Si O O O O Hf O O Hf O O O O O O O Hf O O O O O O Hf O O O O Hf O O O Hf Hf O O Hf Hf O O O O O O O O Hf O Hf O Hf Hf O Hf O Hf O Hf O Hf Hf O Hf O O Hf O Hf Hf O O Hf O Hf O Ga O Ga Ga Ga O O Ga Ga O O O Ga O Ga O O O O", "tags": "11101010001001110000010010011111101100010101111100010010000101001011001012222211221111222121212211221211112221111112122212222121211121212221121111111111111111111111", "positions_angstrom": [[4.441, 5.215, 10.547], [1.652, 8.365, 12.001], [1.36, 2.697, 11.866], [10.174, 3.996, 5.442], [4.5, 2.207, 11.25], [6.128, 1.006, 5.92], [5.607, 1.541, 10.335], [4.032, 7.667, 8.543], [0.287, 7.834, 7.758], [8.171, 8.088, 8.107], [3.966, 1.087, 12.261], [9.475, 1.37, 5.833], [5.433, 10.312, 6.814], [3.295, 4.333, 9.771], [9.984, 8.651, 10.035], [8.179, 9.482, 11.689], [9.619, 8.668, 8.508], [2.504, 10.096, 7.076], [2.319, 4.42, 5.82], [2.261, 8.677, 6.274], [0.765, 8.012, 6.213], [6.816, 7.073, 10.136], [1.303, 0.606, 6.703], [10.314, 9.224, 5.602], [8.872, 6.858, 11.592], [5.412, 8.695, 6.496], [7.575, 3.194, 5.744], [3.194, 6.483, 14.048], [3.898, 9.999, 12.158], [3.444, 2.78, 10.188], [7.263, 6.651, 11.645], [8.348, 0.624, 11.517], [10.108, 3.99, 10.039], [4.936, 7.294, 7.239], [5.083, 4.914, 12.028], [0.73, 4.05, 11.239], [6.409, 2.52, 8.046], [6.594, 1.3, 9.107], [6.242, 6.45, 7.686], [1.915, 4.851, 10.422], [8.523, 5.543, 8.666], [9.348, 8.401, 11.477], [10.264, 0.127, 6.487], [7.981, 1.036, 9.948], [0.12, 4.899, 12.469], [2.193, 9.92, 12.31], [6.678, 5.171, 11.911], [7.322, 1.334, 12.544], [9.132, 2.937, 6.15], [0.816, 5.0, 6.074], [6.099, 10.469, 8.297], [2.093, 7.98, 10.49], [6.217, 2.586, 6.421], [9.75, 4.507, 8.54], [2.392, 7.374, 12.985], [9.269, 3.171, 7.754], [0.504, 5.069, 7.672], [4.152, 6.164, 6.363], [0.719, 6.55, 5.51], [4.217, 9.373, 10.688], [3.755, 4.588, 6.593], [4.381, 5.735, 13.245], [2.544, 9.824, 8.668], [3.454, 4.271, 8.157], [0.126, 8.473, 12.456], [7.463, 6.754, 8.679], [4.95, 3.342, 12.292], [9.891, 0.849, 11.876], [3.888, 0.28, 6.673], [4.923, 3.544, 6.094], [3.254, 8.673, 9.567], [9.679, 10.195, 7.95], [0.236, 1.436, 17.116], [2.753, 2.398, 21.538], [0.027, 2.39, 21.733], [4.157, 7.639, 22.028], [2.785, 0.641, 23.489], [8.036, 0.642, 23.49], [10.002, 7.797, 16.424], [6.688, 0.275, 19.372], [0.021, 5.886, 21.737], [8.031, 4.141, 23.504], [1.37, 1.157, 19.678], [8.95, 6.546, 17.545], [3.66, 7.46, 15.28], [6.795, 8.154, 19.065], [9.404, 4.137, 22.028], [2.781, 4.138, 23.499], [0.346, 0.635, 23.548], [5.901, 2.791, 15.033], [2.744, 5.884, 21.541], [8.976, 9.468, 17.44], [7.994, 5.884, 21.543], [8.444, 5.864, 19.287], [8.003, 2.4, 21.543], [0.027, 9.385, 21.729], [6.613, 4.988, 19.079], [1.331, 9.106, 16.246], [1.494, 2.389, 23.121], [8.033, 7.637, 23.494], [9.292, 7.663, 19.947], [5.592, 7.644, 23.558], [5.059, 9.094, 15.252], [1.949, 4.639, 16.77], [1.098, 6.562, 16.88], [0.248, 3.96, 15.598], [4.157, 4.141, 22.028], [6.745, 2.392, 23.125], [5.273, 9.389, 21.736], [4.029, 4.055, 19.917], [9.349, 0.645, 19.909], [9.443, 4.174, 19.805], [4.434, 9.0, 17.359], [3.396, 3.508, 16.184], [8.296, 2.405, 18.174], [0.342, 7.638, 23.553], [4.774, 5.739, 19.26], [5.597, 0.641, 23.551], [9.409, 7.635, 22.025], [5.59, 4.141, 23.557], [8.373, 9.385, 19.366], [4.162, 0.642, 22.024], [2.781, 7.637, 23.496], [6.741, 5.89, 23.128], [5.278, 2.393, 21.735], [10.245, 2.245, 18.894], [5.27, 5.892, 21.742], [6.856, 2.295, 19.358], [2.751, 9.388, 21.54], [2.652, 7.841, 17.235], [5.207, 9.31, 19.162], [1.511, 3.52, 18.442], [1.493, 9.385, 23.12], [9.032, 8.959, 14.918], [8.003, 9.388, 21.541], [3.061, 2.287, 19.163], [0.339, 4.136, 23.554], [9.414, 0.637, 22.023], [6.743, 9.389, 23.122], [3.911, 0.403, 19.906], [1.911, 8.602, 18.87], [1.489, 5.885, 23.125], [4.34, 7.619, 19.92], [4.6, 1.974, 16.247], [8.663, 1.452, 15.172], [7.026, 1.675, 14.262], [3.483, 5.916, 17.748], [7.88, 7.557, 14.401], [10.284, 2.187, 15.51], [0.23, 5.26, 14.199], [6.586, 7.932, 15.613], [2.909, 1.213, 17.5], [0.971, 1.137, 12.672], [8.231, 10.27, 15.93], [5.197, 2.322, 18.237], [9.52, 6.542, 14.793], [6.833, 7.483, 12.942], [2.075, 10.012, 19.881], [6.453, 0.183, 15.54], [1.932, 0.382, 16.096], [2.077, 5.473, 14.675], [1.048, 1.186, 14.538], [3.735, 0.334, 15.352], [4.687, 9.243, 13.296]]}, "structure_after_r2SCAN": {"cell_angstrom": [10.5, 10.5, 29.0], "elements": "O Si O O Si O O O O O O O Si Si O O Si Si O O Si O O O O O O Si Si O Si Si O Si Si Si O Si O O O Si Si O O O O O Si Si O O Si Si O O O O O O Si O O O O Si O O O O Si O O O O Hf O O Hf O O O O O O O Hf O O O O O O Hf O O O O Hf O O O Hf Hf O O Hf Hf O O O O O O O O Hf O Hf O Hf Hf O Hf O Hf O Hf O Hf Hf O Hf O O Hf O Hf Hf O O Hf O Hf O Ga O Ga Ga Ga O O Ga Ga O O O Ga O Ga O O O O", "tags": "11101010001001110000010010011111101100010101111100010010000101001011001012222211221111222121212211221211112221111112122212222121211121212221121111111111111111111111", "positions_angstrom": [[4.455, 5.169, 10.533], [1.639, 8.307, 11.956], [1.36, 2.654, 11.826], [10.174, 3.996, 5.442], [4.484, 2.171, 11.23], [6.128, 1.006, 5.92], [5.608, 1.519, 10.335], [4.032, 7.667, 8.543], [0.287, 7.834, 7.758], [8.171, 8.088, 8.107], [3.936, 1.044, 12.229], [9.475, 1.37, 5.833], [5.433, 10.312, 6.814], [3.294, 4.306, 9.762], [9.976, 8.648, 10.037], [8.164, 9.447, 11.683], [9.619, 8.668, 8.508], [2.504, 10.096, 7.076], [2.319, 4.42, 5.82], [2.261, 8.677, 6.274], [0.765, 8.012, 6.213], [6.801, 7.053, 10.13], [1.303, 0.606, 6.703], [10.314, 9.224, 5.602], [8.868, 6.826, 11.57], [5.412, 8.695, 6.496], [7.575, 3.194, 5.744], [3.182, 6.408, 13.974], [3.89, 9.955, 12.124], [3.436, 2.747, 10.166], [7.263, 6.6, 11.615], [8.348, 0.584, 11.476], [10.112, 3.961, 10.019], [4.936, 7.294, 7.239], [5.103, 4.859, 12.002], [0.73, 4.008, 11.208], [6.409, 2.52, 8.046], [6.594, 1.3, 9.107], [6.242, 6.45, 7.686], [1.922, 4.828, 10.428], [8.523, 5.543, 8.666], [9.34, 8.372, 11.471], [10.264, 0.127, 6.487], [7.988, 1.009, 9.918], [0.078, 4.834, 12.429], [2.19, 9.856, 12.288], [6.7, 5.108, 11.877], [7.322, 1.314, 12.484], [9.132, 2.937, 6.15], [0.816, 5.0, 6.074], [6.099, 10.469, 8.297], [2.067, 7.952, 10.438], [6.217, 2.586, 6.421], [9.75, 4.507, 8.54], [2.39, 7.284, 12.895], [9.269, 3.171, 7.754], [0.504, 5.069, 7.672], [4.152, 6.164, 6.363], [0.719, 6.55, 5.51], [4.209, 9.344, 10.658], [3.755, 4.588, 6.593], [4.406, 5.677, 13.221], [2.544, 9.824, 8.668], [3.454, 4.271, 8.157], [0.125, 8.423, 12.443], [7.463, 6.754, 8.679], [4.944, 3.293, 12.281], [9.896, 0.792, 11.824], [3.888, 0.28, 6.673], [4.923, 3.544, 6.094], [3.237, 8.658, 9.545], [9.679, 10.195, 7.95], [0.182, 1.326, 16.996], [2.68, 2.298, 21.383], [-0.046, 2.29, 21.578], [4.084, 7.539, 21.873], [2.712, 0.541, 23.334], [7.964, 0.542, 23.334], [9.977, 7.72, 16.314], [6.633, 0.173, 19.248], [-0.052, 5.786, 21.582], [7.958, 4.04, 23.349], [1.31, 1.062, 19.544], [8.913, 6.451, 17.42], [3.636, 7.4, 15.193], [6.735, 8.02, 18.941], [9.331, 4.037, 21.873], [2.708, 4.038, 23.344], [0.273, 0.535, 23.393], [5.896, 2.753, 14.984], [2.671, 5.784, 21.386], [8.955, 9.373, 17.323], [7.921, 5.784, 21.388], [8.366, 5.771, 19.136], [7.931, 2.3, 21.388], [-0.045, 9.284, 21.574], [6.551, 4.834, 18.952], [1.309, 9.013, 16.118], [1.422, 2.289, 22.965], [7.961, 7.537, 23.338], [9.23, 7.566, 19.807], [5.519, 7.544, 23.403], [5.053, 9.019, 15.181], [1.904, 4.558, 16.682], [1.063, 6.482, 16.762], [0.217, 3.882, 15.525], [4.084, 4.041, 21.873], [6.673, 2.292, 22.97], [5.2, 9.289, 21.581], [3.972, 3.966, 19.765], [9.284, 0.536, 19.766], [9.351, 4.069, 19.657], [4.385, 8.932, 17.258], [3.343, 3.413, 16.116], [8.235, 2.273, 18.014], [0.269, 7.538, 23.398], [4.732, 5.641, 19.12], [5.524, 0.541, 23.396], [9.336, 7.535, 21.87], [5.517, 4.04, 23.402], [8.308, 9.28, 19.223], [4.09, 0.542, 21.869], [2.709, 7.537, 23.34], [6.668, 5.79, 22.973], [5.205, 2.293, 21.58], [10.189, 2.14, 18.753], [5.197, 5.792, 21.587], [6.817, 2.212, 19.218], [2.678, 9.288, 21.385], [2.614, 7.75, 17.128], [5.167, 9.212, 19.053], [1.445, 3.42, 18.333], [1.421, 9.285, 22.965], [8.996, 8.881, 14.811], [7.93, 9.288, 21.386], [3.004, 2.196, 19.012], [0.267, 4.036, 23.399], [9.341, 0.537, 21.868], [6.671, 9.289, 22.967], [3.84, 0.292, 19.758], [1.814, 8.487, 18.747], [1.417, 5.784, 22.969], [4.265, 7.519, 19.774], [4.564, 1.899, 16.126], [8.655, 1.384, 15.057], [7.005, 1.636, 14.195], [3.437, 5.823, 17.621], [7.841, 7.46, 14.362], [10.274, 2.11, 15.4], [0.209, 5.195, 14.145], [6.559, 7.841, 15.583], [2.856, 1.111, 17.37], [0.988, 1.072, 12.582], [8.234, 10.212, 15.812], [5.151, 2.206, 18.113], [9.484, 6.458, 14.719], [6.803, 7.426, 12.903], [2.013, 9.918, 19.72], [6.443, 0.112, 15.454], [1.921, 0.278, 15.958], [2.068, 5.388, 14.589], [1.054, 1.125, 14.444], [3.724, 0.254, 15.228], [4.698, 9.178, 13.232]]}, "run_times": ["melt and quench of 2 cells with the learned potential PET-MAD, 64 runs (164 atoms): 2,658 to 6,344 s each on 4 vCPUs (AMD EPYC, Intel Xeon).", "r²SCAN relaxation, 128 runs (164 atoms): 89 to 1,094 s each on 16 vCPUs (AMD EPYC, Intel Xeon).", "HSE06 single point, 4 runs (164 atoms): 358 to 728 s each on 16 vCPUs (AMD EPYC, Intel Xeon)."]}